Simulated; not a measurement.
{"formula": "K4P2S6·4H2O", "space_group": "P2_1/c", "property": "band gap", "method": {"name": "HSE06, without phonons or spin–orbit coupling, but for the values that name the coupling", "program": "dft"}, "notes": ["HSE06's band edges were sought on its k-mesh, at points where the ground state's bands lie at or near their edges, and where its own levels pointed to a narrower gap. So a place that symmetry doesn't fix is usually taken from those bands, and is only rough.", "Coordinates of k are in the reciprocal axes of the conventional cell."], "structure": {"cell": {"a": 7.919, "b": 11.332, "c": 11.64, "beta": 129.11}, "sites": [["K", "4e", -0.0002, 0.2255, 0.4003], ["K", "4e", 0.4806, 0.6514, 0.5303], ["H", "4e", 0.087, 0.004, 0.9153], ["H", "4e", 0.1351, 0.0128, 0.71], ["H", "4e", 0.2312, 0.0536, 0.0765], ["H", "4e", 0.3289, 0.5132, 0.2129], ["P", "4e", 0.3583, 0.5348, 0.8865], ["O", "4e", 0.2165, 0.0517, 0.9865], ["O", "4e", 0.2669, 0.5359, 0.26], ["S", "4e", 0.1603, 0.6236, 0.9109], ["S", "4e", 0.2108, 0.1105, 0.2563], ["S", "4e", 0.4869, 0.6445, 0.8225]], "relaxed_in": "r²SCAN", "starting_structure": "a calculated one from the Materials Project"}, "values": {"band_gap_eV": 4.04, "gap_type": "indirect", "valence_top_at": "zone-boundary point k = (0.5, 0, 0)", "conduction_bottom_at": "near k = (0.1, 0, −0.43)", "least_direct_gap_eV": 4.08, "least_direct_gap_at": "near k = (0.09, 0, −0.32)", "band_gap_with_spin_orbit_eV": 4.04}, "ground_state": {"method": "r²SCAN", "program": "dft", "energy_above_hull_meV_per_atom": 7, "band_gap_eV": 3.32, "magnetic_order": "none"}, "notes_on_the_results": {"notes": ["Spin–orbit coupling doesn't change the gap in r²SCAN on this structure, and so is taken not to change HSE06's."], "on_the_method": {"known_error": "In our tests on crystals other than halides to which it gave 4 to 6 eV, HSE06 missed 14 measured band gaps by 0.4 eV on average, nearly always too narrow, and 28 edges of absorption by as much, either way."}}, "run_times": {"this_property": ["HSE06 single point with band energies (48 atoms, 8 k-points, bands at 6 k-points): 56 s on 32 vCPUs (AMD EPYC).", "r²SCAN+SOC single point with band energies (48 atoms, 12 k-points, with a search for the band edges over many further k-points): 53 s on 16 vCPUs (AMD EPYC).", "Together these used 44 vCPU-minutes.", "Of these, the runs added for a study of the band edges with spin–orbit coupling (methods run: r²SCAN+SOC) used 14 vCPU-minutes.", "A calculation may also rest on runs that weren't added for it."]}}